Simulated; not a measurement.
{"formula": "SnTaNbO6", "space_group": "P-31c", "property": "Bader charges", "method": {"name": "r²SCAN, with Bader's analysis of the density", "program": "our DFT code", "known_error": "In our tests on over 100 crystals, our DFT code's and VASP's mean charges of an element differed by 0.01 e in the median, and by about 0.3 e at most, in perchlorates, where our DFT code's match a calculation with all the electrons."}, "notes": ["A Bader charge is not an oxidation state: in a salt it's usually smaller, and in an alloy it also counts how the atoms share the space.", "Our own script averages the atoms' charges, and gives any maximum of the density on a bond between two like atoms of a non-metal or metalloid to those atoms.", "The values leave out spin–orbit coupling.", "The remaining notes are on the crystal's structure and ground state.", "The gap in r²SCAN is typically 20 to 30% too narrow, by our tests."], "values": {"mean_charges_e": {"Sn": 1.63, "Ta": 2.99, "Nb": 2.85, "O": -1.24}, "mean_basin_volumes_Å3": {"Sn": 19.6, "Ta": 9.1, "Nb": 9.0, "O": 14.7}}, "structure": {"cell": {"a": 5.313, "c": 10.316}, "sites": [["Sn", "2b", 0, 0, 0], ["Ta", "2c", "1/3", "2/3", 0.25], ["Nb", "2d", "2/3", "1/3", 0.25], ["O", "12i", 0.0005, 0.3788, 0.1441]], "relaxed_in": "r²SCAN", "starting_structure": "a calculated one from the Alexandria database"}, "ground_state": {"method": "r²SCAN", "program": "our DFT code", "energy_above_hull_meV_per_atom": 96, "magnetic_order": "none"}, "run_times": {"this_property": ["Our DFT code, r²SCAN single point with Bader charges (18 atoms, 196 k-points): 22 s on 4 vCPUs (AMD EPYC)."]}}